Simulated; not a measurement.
{"formula": "ZrTiO4", "space_group": "P2/c", "property": "core-level binding energy in X-ray photoemission", "of": {"line": "Zr 3d5/2"}, "method": {"name": "HSE06 without the valence electrons' spin–orbit coupling, with a core electron taken out of one atom in a supercell of 48 atoms, and the valence electrons relaxed (ΔSCF)", "program": "dft", "known_error": "In our tests without moments, this calculation in HSE06 put 15 measured lines of elements past Ti too low by 0.4 to 2.8 eV, so only differences between one element's crystals should be set against measurements."}, "notes": ["The hole leaves the supercell charged. The DFT code adds 0.46 eV for its periodic images, with the electrons' permittivity of 5.4 to 6.1 that it gives in r²SCAN.", "Counted from the valence band's top, an energy tells as much of that top as of the atom's charge, and a spectrum that is counted from the Fermi level would lie higher.", "The energies are the calculation's own, with no measured line to set their scale. In the supercell, the DFT code's search for a lower state of the electrons was off. Satellites, vibrations and surfaces are left out.", "The remaining notes are on the crystal's structure and ground state.", "In a wide-gap oxide of Ti, V, Nb, Ta, Mo or W, the gap in r²SCAN is typically 0 to 15% below the measured edge of absorption, by our tests."], "structure": {"cell": {"a": 4.901, "b": 5.186, "c": 5.047, "beta": 97.34}, "sites": [["Zr", "2e", 0, 0.237, 0.25], ["Ti", "2f", 0.5, 0.6948, 0.25], ["O", "4g", 0.239, 0.0776, 0.5915], ["O", "4g", 0.2558, 0.4355, 0.9941]], "relaxed_in": "r²SCAN", "starting_structure": "a calculated one from the Alexandria database"}, "values": {"binding_energy_from_the_valence_band_top_eV": 178.15, "counted_from": "the valence band's top"}, "ground_state": {"method": "r²SCAN", "program": "dft", "energy_above_hull_meV_per_atom": 5, "magnetic_order": "none"}, "notes_on_the_results": {"notes": ["The same calculation in plain r²SCAN gives 180.03 eV. Part of that difference is the core's own, and alike in all of the element's crystals."]}, "run_times": {"this_property": ["HSE06 single point (12 atoms, 32 k-points): 10 s on 16 vCPUs (AMD EPYC).", "r²SCAN DFPT permittivity and Born charges with their ground state (12 atoms, 90 k-points, further k-points of its own for the field's response): 7 s on 16 vCPUs (AMD EPYC).", "pydefect, image-charge correction: 1 s on 4 vCPUs (Intel Xeon).", "HSE06 ΔSCF core-level binding energy from a ground state and a spin-polarised core-hole run (48 atoms, 2×2×2 k-mesh): 8.1 min on 16 vCPUs (AMD EPYC).", "r²SCAN single point (12 atoms, 32 k-points): 3 s on 4 vCPUs (AMD EPYC).", "r²SCAN ΔSCF core-level binding energy from a ground state and a spin-polarised core-hole run (48 atoms, 2×2×2 k-mesh): 27 s on 16 vCPUs (AMD EPYC).", "Together these used 2.4 vCPU-hours."]}}